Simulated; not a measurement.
{"material": "amorphous Si₁₇Te₅₀S₃₃", "nominal_atomic_percent": {"S": 33.0, "Si": 17.0, "Te": 50.0}, "how_its_cells_were_made": "A learned potential (a NEP) cooled 6 melts of about 100 atoms (starting temperature 1200 K) at 0.7 K/ps, under 0.3 GPa, and another, PET-MAD, annealed them. VASP, in r²SCAN+rVV10 without spin, then relaxed each glass's atoms and volume at 0 K. The melts were cooled under a load, which was chosen to bring six trial glasses near their measured densities. So fast a quench leaves more disorder than a real glass has, and the composition may really crystallise or unmix.", "caution": "Some of these results are doubtful; see the notes after them.", "cell": "Number 3 of 6. One cell's values scatter about the glass's.", "atoms_in_the_cell": {"S": 33, "Si": 17, "Te": 50}, "structure": {"method": "A learned potential's quench, last relaxed in r²SCAN+rVV10 by our DFT code.", "cubic_cell_side_angstrom": 14.903, "positions_angstrom": {"S": [[0.05, 5.04, 12.1], [4.3, 7.35, 8.6], [10.32, 3.21, 1.83], [0.92, 5.95, 8.4], [9.03, 3.37, 10.42], [2.83, 2.88, 11.41], [10.12, 14.83, 3.04], [12.39, 1.75, 4.42], [12.17, 4.94, 9.77], [9.99, 0.56, 14.23], [4.11, 4.16, 8.15], [5.01, 2.8, 14.21], [8.76, 12.52, 13.61], [9.23, 6.48, 11.27], [13.54, 7.21, 14.62], [6.67, 14.75, 0.48], [2.6, 6.07, 5.65], [14.46, 4.03, 5.76], [5.92, 5.06, 11.02], [12.45, 8.83, 2.44], [13.53, 4.94, 2.42], [13.31, 13.36, 3.56], [10.36, 6.28, 1.23], [3.65, 14.88, 13.37], [7.01, 0.53, 12.22], [7.48, 1.89, 4.86], [14.19, 7.2, 5.25], [1.34, 2.51, 14.27], [11.21, 5.29, 4.63], [11.47, 12.56, 0.86], [7.43, 5.7, 8.22], [12.88, 1.0, 1.05], [11.52, 4.24, 12.88]], "Si": [[11.74, 14.61, 4.43], [8.12, 14.54, 13.81], [11.41, 1.54, 2.54], [0.57, 5.83, 6.29], [0.87, 3.07, 12.24], [13.12, 13.81, 1.44], [2.96, 5.92, 7.73], [11.39, 4.94, 2.51], [3.21, 2.07, 13.35], [13.14, 4.08, 11.47], [7.89, 5.16, 10.24], [13.34, 5.36, 4.52], [10.51, 4.77, 11.1], [5.59, 0.77, 13.81], [5.44, 5.58, 9.01], [11.79, 7.81, 0.66], [10.66, 13.43, 14.0]], "Te": [[2.37, 0.34, 2.14], [13.86, 11.1, 13.61], [0.28, 13.15, 0.16], [7.54, 1.98, 7.28], [10.85, 10.64, 10.51], [10.53, 8.67, 3.93], [6.69, 9.14, 11.88], [9.02, 12.54, 9.5], [1.37, 1.9, 8.25], [9.51, 8.77, 8.79], [1.19, 0.18, 4.65], [1.25, 9.35, 12.81], [4.69, 11.38, 9.03], [3.29, 13.79, 9.15], [5.48, 9.62, 2.67], [1.5, 9.86, 6.82], [5.32, 11.66, 12.22], [3.21, 1.37, 6.14], [13.68, 9.42, 9.42], [5.37, 7.72, 13.74], [7.05, 13.15, 5.43], [1.16, 9.38, 1.76], [3.82, 12.88, 2.35], [11.2, 11.22, 5.59], [2.5, 5.54, 0.5], [8.95, 10.64, 2.78], [3.07, 6.97, 12.45], [10.25, 14.75, 10.49], [14.03, 12.9, 8.79], [12.22, 13.12, 12.0], [3.32, 7.62, 2.3], [6.6, 14.31, 7.86], [8.8, 10.27, 6.59], [6.08, 5.42, 2.27], [1.83, 11.31, 3.54], [8.09, 9.2, 0.62], [1.05, 13.3, 10.68], [14.13, 0.47, 7.37], [11.13, 13.89, 6.72], [5.69, 8.55, 5.15], [5.75, 0.38, 4.07], [7.47, 6.46, 4.35], [10.4, 9.17, 13.95], [4.6, 3.52, 3.74], [1.5, 9.64, 9.63], [13.95, 1.73, 11.18], [13.31, 8.18, 12.16], [3.38, 10.98, 13.97], [2.01, 4.07, 2.82], [3.92, 11.12, 6.3]]}}, "density": {"method": "The volume that VASP's r²SCAN+rVV10 gave after the learned potential's quench.", "known_error": "It was about 4% under the measured density in 32 chalcogenide glasses and films.", "g_per_cm3": 3.97}, "thermal_conductivity": {"method": "Calculated by the harmonic theory of Allen and Feldman, in r²SCAN+rVV10 without spin, by our plane-wave PAW DFT code. That relaxed the cell's atoms again at its volume, to 0.003 eV/Å, and found its force constants by perturbation theory, at 300 eV and Γ. They were interpolated to 4×4×4 wavevectors. The long-ranged forces of the Born charges are left out in this cell, where the filled and empty levels at that k-point, which may be a defect's, lie within 0.5 eV, and the levels there are smeared by 0.05 eV. A mode's diffusivity sums its couplings to the others by the heat flux, and we gave that sum's delta function a Gaussian's standard deviation of 0.44 meV, which is four spacings of the lower half of the modes. The modes have Bose–Einstein statistics, and the structure is frozen at every temperature. Anharmonicity, the long free paths of sound waves, any electrons' heat and a film's interfaces are left out.", "known_error": "It usually reads low, and it failed its check on changes. For about 35 chalcogenide glasses and films at room temperature, it gave a median of about 0.75 of the measured value, and 0.6 to 1.15 for eight in ten. Most bulk selenides read about 0.7, as did Ge₂Sb₂Te₅, the best-measured film, while one laboratory's films and two Te-rich glasses mostly read high. It followed the changes among bulk Ge–Ga–Se glasses, but among like tellurides it did worse than assuming none. Other temperatures are unchecked, and many such glasses soften or crystallise below 600 K.", "cautions": ["Some of these results are doubtful; see the notes after them."], "at_300_k_w_per_m_k": 0.162, "along_x_y_and_z_at_300_k_w_per_m_k": [0.25, 0.103, 0.134], "by_temperature_w_per_m_k": {"100 K": 0.132, "150 K": 0.146, "200 K": 0.154, "250 K": 0.159, "300 K": 0.162, "400 K": 0.166, "500 K": 0.168, "600 K": 0.17}, "notes_on_the_results": {"cautions": ["In this cell, halving or doubling the Gaussian changes the value at 300 K by 14%."]}}, "notes_on_the_results": {"caution": ["Some or all of this glass's cells have partly unmixed, into domains about as wide as a cell. So the values can depend on the cell's size, and needn't be a uniform glass's. "]}, "run_times": ["r²SCAN+rVV10 relaxation, perturbation theory and Allen–Feldman sums in our DFT code (100 atoms): 802 s on 16 vCPUs (AMD EPYC)."]}